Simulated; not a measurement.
{"formula": "Fe2IrGe", "space_group": "F-43m", "property": "magnetic ground state among collinear orders", "method": {"name": "r²SCAN", "program": "dft", "known_error": "On metals of V to Ni other than oxides and halides in our tests, it told rightly whether a magnet has a net moment or is an antiferromagnet in 82 of 96, made strong magnets' net moments 14% too large on average, and gave moments to 13 of 22 that have no magnetic order. Its competing phases and elements may have used any of our builds. Put on one zero, their energies agreed within 0.13 meV per atom in nine of ten, but about one magnetic run in fifty ended in another state."}, "notes": ["The moments are spins alone, and a site's is that within a sphere whose radius is about 0.4 of its atom's shortest bond.", "A label such as Fe1 counts that element's sites, in the structure's order.", "The values with spin–orbit coupling rest on a further run, with no atom moved and the spins started along c. All the others leave it out.", "Moments that are too large can reverse the polarisation's sign, as they do in iron.", "r²SCAN puts the magnetic metals Cr, Fe and Co too low in energy beside many of their compounds, so one that has been made can seem unstable, most of all where that element is among its competing phases.", "In our tests r²SCAN made most magnetic metals' net moments too large, a few by over half. A weak moment can be several times too large, and even a large one may not be real."], "caution": "Some of these results are doubtful; see the notes after them.", "structure": {"cell": {"a": 5.914}, "sites": [["Fe", "4a", 0, 0, 0], ["Fe", "4c", 0.25, 0.25, 0.25], ["Ir", "4b", 0.5, 0.5, 0.5], ["Ge", "4d", 0.75, 0.75, 0.75]], "relaxed_in": "r²SCAN", "starting_structure": "a calculated one from the Open Quantum Materials Database"}, "values": {"magnetic_order": "ferromagnetic", "kind_of_order_is_decided_in_this_method": true, "net_moment_μB_per_formula_unit": 5.58, "magnetisation_T": 1.26, "site_moments_μB": {"Fe1": 2.41, "Fe2": 3.02, "Ir": 0.35, "Ge": -0.03}, "spin_polarisation_at_fermi_level_percent": -22, "with_spin_orbit": {"sizes_of_spin_moments_μB": {"Fe": {"from": 2.4, "to": 3.01}, "Ir": 0.33}, "net_spin_moment_μB_per_formula_unit": 5.54}, "without_it_on_the_same_k_points": {"sizes_of_spin_moments_μB": {"Fe": {"from": 2.38, "to": 3.02}, "Ir": 0.33}, "net_spin_moment_μB_per_formula_unit": 5.52}, "list_of_orders": [{"order": "parallel spins", "energy_meV_per_magnetic_atom": 0}, {"order": "spins opposed in 1/4 of the Fe1–Fe2 pairs at 2.56 Å, none of the Fe2–Fe2 pairs at 4.18 Å and 1/4 of the Fe1–Fe2 pairs at 4.91 Å", "energy_meV_per_magnetic_atom": 68}, {"order": "spins opposed in 1/4 of the Fe1–Fe2 pairs at 2.56 Å, half of the Fe2–Fe2 pairs at 4.18 Å and 7/12 of the Fe1–Fe2 pairs at 4.91 Å", "energy_meV_per_magnetic_atom": 133}, {"order": "spins opposed in all of the Fe1–Fe2 pairs at 2.56 Å, none of the Fe2–Fe2 pairs at 4.18 Å and all of the Fe1–Fe2 pairs at 4.91 Å", "energy_meV_per_magnetic_atom": 384}]}, "ground_state": {"method": "r²SCAN", "program": "dft", "energy_above_hull_meV_per_atom": 63}, "notes_on_the_results": {"notes": ["By their coarse meshes of k-points, the list's energies can be several meV off.", "The polarisation is averaged over about 0.1 eV, and is negative since it favours the minority spin.", "This is the lowest state found from 11 collinear starts. The list's distances and energies, per Fe, are from rougher runs with fewer k-points, on the structure relaxed from parallel spins. With the two compared states relaxed and with the full k-points, the best other state of short period (spins opposed in 1/4 of the Fe1–Fe2 pairs at 2.56 Å, half of Fe2–Fe2 at 4.18 Å and 3/4 of Fe1–Fe2 at 4.91 Å) lies 150 meV per Fe higher. An order that turns over less often, as with two layers up and two down, or unevenly, as with one spin in four, lies closer to parallel spins, at +60 meV per Fe with the full k-points, but isn't counted as the best other state. At least one more order whose period is longer than the shortest in its direction lies closer too, and isn't counted either. The list leaves out further states, from +159 up."]}}